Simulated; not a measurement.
{"formula": "MgSe", "space_group": "F-43m", "property": "point defect", "of": {"defect": "Co on Mg's site"}, "method": {"name": "HSE06 supercell at one k-point, with the atoms held where r²SCAN+rVV10 left them after a search in PBEsol, and corrected for its size", "program": "VASP 6.6.1, with our DFT code for the band gap and the permittivities, and pydefect 0.10.1 for the correction", "known_error": "Twelve levels of V to Ni in five semiconductors, none an oxide or halide, lay 0.2 eV too near the valence band on average and up to 0.75."}, "notes": ["Charges from +3 to −3 were calculated, in a supercell of 54 atoms whose images lie 12.6 Å apart. There, at one mean-value k-point, away from Γ, VASP relaxed 36 defect structures with PBEsol, and then, with r²SCAN+rVV10, the best at each charge that the defect held. A relaxation stops, often at its first step in the second functional, once it is predicted to gain under 4 meV more in the first or 8 meV in the second, and that gain is counted. One that runs out of steps may have up to 50 meV left. The size correction (after Kumagai and Oba) uses a static permittivity of 6.6.", "Where Co has a partly filled d or f shell, its levels are less sure, since its structures and spins come from semilocal functionals, and a hybrid too can misplace such a shell.", "Only the nearest neighbours are listed, so longer bonds may be left out.", "The remaining notes are on the crystal's structure and ground state.", "The gap in r²SCAN+rVV10 is typically 20 to 30% too narrow, by our tests."], "caution": "Some of these results are doubtful; see the notes after them.", "values": {"host_band_gap_eV": 3.67, "stable_charges": [0, -1], "transition_levels": [{"charges": "0/-1", "above_valence_band_eV": 3.42, "below_conduction_band_eV": 0.24}]}, "structure": {"cell": {"a": 5.928}, "sites": [["Mg", "4a", 0, 0, 0], ["Se", "4c", 0.25, 0.25, 0.25]], "relaxed_in": "r²SCAN+rVV10", "starting_structure": "a calculated one from the Open Quantum Materials Database"}, "ground_state": {"method": "r²SCAN+rVV10", "program": "our DFT code", "energy_above_hull_meV_per_atom": 24, "magnetic_order": "none"}, "notes_on_the_results": {"notes": ["VASP then ran HSE06 on six of the defect's structures and on the perfect cell, with the atoms held. Those are the states that were stable in r²SCAN or might become so, with any other spin that lay lowest in PBEsol but that neither of the two could hold, and the hybrid hasn't tested any other charge. The valence-band top is the perfect cell's highest level, moved by r²SCAN's step from its k-point to the true top, and the gap of 3.7 eV is HSE06's by our DFT code.", "As the Fermi level rises through the gap, the defect's charge goes from 0 to −1. (0/−1) lies 3.42 eV above the valence-band top and 0.24 eV below the conduction-band bottom. No positive state was found to be stable in the gap (though the crossing (+1/0) lies only 0.06 eV inside the valence band).", "Counting from the valence-band top, the study from r²SCAN+rVV10's energies, in the same gap, has (+1/0) at 0.47 eV; (0/−1) at 3.22 eV.", "At a charge of 0, with three unpaired electrons and 95% of the atoms' spin on one Co, it has 4 Se at 2.46 Å, where Mg had 4 Se at 2.57 Å. At a charge of −1, with two unpaired electrons and 99% of the atoms' spin on one Co, it has 4 Se at 2.45 to 2.50 Å, where Mg had 4 Se at 2.57 Å.", "In HSE06 some of the charge is in a band at a charge of +3 and −3, so those are left out.", "HSE06 often makes so wide a gap too narrow, by a few tenths of an eV or, in the widest, by over 2 eV, so levels may lie further from one edge or both than is given, and one just inside the true gap may be missed.", "The remaining notes are on the crystal's structure and ground state.", "The crystal lies 24 meV per atom above another structure of this formula, a measured one (COD 9008673) in space group Fm-3m."]}, "run_times": {"this_property": ["Our DFT code, r²SCAN single point, 2 runs (2 atoms): 3 s (9×9×9 k-mesh) and 4 s (6×6×6 k-mesh) on 4 vCPUs (AMD EPYC).", "Our DFT code, r²SCAN single point with band energies, 2 runs (2 atoms, 6×6×6 k-mesh): 3 s (bands at 45 k-points) and 5 s (bands at 2 k-points) on 4 vCPUs (AMD EPYC).", "Our DFT code, HSE06 single point with band energies (2 atoms, 5×5×5 k-mesh, bands at 2 k-points): 7 s on 16 vCPUs (AMD EPYC).", "Our DFT code, r²SCAN single point with band energies (2 atoms, 7×7×7 k-mesh, bands at 4 k-points): 3 s on 4 vCPUs (Intel Xeon 6975P-C).", "Our DFT code, r²SCAN DFPT Γ-point phonons, permittivity and Born charges with their ground state (2 atoms, 6×6×6 k-mesh, further k-points of its own for the field's response): 8 s on 4 vCPUs (Intel Xeon Platinum 8488C).", "pydefect, finite-size charge corrections, 46 runs: 1 to 5 s each on 4 vCPUs (AMD EPYC), summing to 2.1 min.", "Its runs, timed or not, include those on the perfect crystal, and the semilocal search for the defect's structures."]}}